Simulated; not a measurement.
{"formula": "Hf2MoRu", "space_group": "P4/mmm", "property": "Mössbauer parameters", "of": {"nucleus": "99Ru"}, "method": {"name": "r²SCAN", "program": "dft", "known_error": "In our tests its isomer shifts missed 11 measured ones by 0.06 mm/s on average, of a range of 1.9."}, "notes": ["The parameters are for atoms at rest. Velocities are for the γ ray of 89.4 keV. The coupling is eQVzz, for the excited level's tabulated quadrupole moment Q of +231 mb (Stone, IAEA, INDC(NDS)-0833, 2021).", "The isomer shift is against Ru metal, from the density at the nucleus by a straight line that is fitted to the measured shifts of 11 sites. Four of those are complex ions, which we calculated in salts of our own choice. We haven't compared this nucleus's calculated couplings with measured ones.", "Spin–orbit coupling is left out, which can move the gradients at and beside Hf. In our tests it moved some heavy elements' by next to nothing, and Bi's in Bi₂Se₃ by over half."], "structure": {"cell": {"a": 4.633, "c": 3.245}, "sites": [["Hf", "2e", 0, 0.5, 0.5], ["Mo", "1a", 0, 0, 0], ["Ru", "1c", 0.5, 0.5, 0]], "relaxed_in": "r²SCAN", "starting_structure": "a calculated one from the Alexandria database"}, "values": {"sites": {"Ru": {"isomer_shift_mm_per_s": -0.06, "quadrupole_coupling_mm_per_s": 0.28, "Vzz_1e21_V_per_m2": 3.58, "asymmetry": 0, "Vzz_axis": "along c"}}}, "ground_state": {"method": "r²SCAN", "program": "dft", "energy_above_hull_meV_per_atom": 102, "magnetic_order": "none"}, "notes_on_the_results": {"notes": ["By Löwdin's projections, Ru's d orbitals hold 7.38 electrons, and dxy + dx²−y² − (dxz + dyz)/2 − dz² is 0.00, with z along the axis of Vzz. These counts move charge from anions to cations, so they compare only between sites with like neighbours, and to about 0.03 electron. A positive imbalance makes Vzz more positive, but uneven p orbitals, which aren't counted, often outweigh it."]}, "run_times": {"this_property": ["r²SCAN single point with electric field gradients (4 atoms, 13,872 k-points): 26 s on 16 vCPUs (Intel Xeon).", "r²SCAN single point with electric field gradients (4 atoms, 5,508 k-points): 50 s on 4 vCPUs (Intel Xeon).", "r²SCAN single point (4 atoms, 2,800 k-points): 28 s on 4 vCPUs (Intel Xeon).", "Together these used 12 vCPU-minutes."]}}